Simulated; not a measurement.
{"formula": "TeO2", "space_group": "C2/c", "property": "point defect", "of": {"defect": "O vacancy"}, "method": {"name": "HSE06 supercell at one k-point, with the atoms held where r²SCAN+rVV10 left them after a search in PBEsol, and corrected for its size", "program": "VASP 6.6.1, with our DFT code for the band gap and the permittivities, and pydefect 0.10.1 for the correction", "known_error": "Seven anion vacancies' levels were 0.5 eV from measured ones on average."}, "notes": ["Charges from +2 to −2 were calculated, in a supercell of 48 atoms whose images lie 9.5 Å apart. There, at one mean-value k-point, away from Γ, VASP relaxed eleven defect structures with PBEsol, and then, with r²SCAN+rVV10, the best at each charge that the defect held. A relaxation stops, often at its first step in the second functional, once it is predicted to gain under 4 meV more in the first or 8 meV in the second, and that gain is counted. One that runs out of steps may have up to 50 meV left. The size correction (after Kumagai and Oba) uses a static permittivity of 5 to 21 by axis.", "The remaining notes are on the crystal's structure and ground state.", "The gap in r²SCAN+rVV10 is typically 20 to 30% too narrow, by our tests."], "caution": "Some of these results are doubtful; see the notes after them.", "structure": {"cell": {"a": 7.236, "b": 4.925, "c": 5.256, "beta": 101}, "sites": [["Te", "4e", 0, 0.1785, 0.25], ["O", "8f", 0.1559, 0.0791, 0.6155]], "relaxed_in": "r²SCAN+rVV10", "starting_structure": "a calculated one from the Alexandria database"}, "values": {"host_band_gap_eV": 3.77, "stable_charges": [2, 0, -2], "transition_levels": [{"charges": "+2/0", "above_valence_band_eV": 1.62, "below_conduction_band_eV": 2.15}, {"charges": "0/-2", "above_valence_band_eV": 3.2, "below_conduction_band_eV": 0.57}]}, "ground_state": {"method": "r²SCAN+rVV10", "program": "our DFT code", "energy_above_hull_meV_per_atom": 11, "magnetic_order": "none"}, "notes_on_the_results": {"notes": ["VASP then ran HSE06 on five of the defect's structures and on the perfect cell, with the atoms held. Those are the states that were stable in r²SCAN or might become so, and the hybrid hasn't tested any other charge. The valence-band top is the perfect cell's highest level, moved by r²SCAN's step from its k-point to the true top, and the gap of 3.8 eV is HSE06's by our DFT code. These values leave out spin–orbit coupling, which narrows the ground state's gap by 0.05 eV.", "As the Fermi level rises through the gap, the defect's charge goes from +2 to 0, then −2. (+2/0) lies 1.62 eV above the valence-band top and 2.15 eV below the conduction-band bottom. It takes more than one electron at once (negative U), and there the charge +1 lies 0.16 eV higher. (0/−2) lies 3.20 eV above the valence-band top and 0.57 eV below the conduction-band bottom. It takes more than one electron at once (negative U), and there the charge −1 lies 0.35 eV higher.", "Counting from the valence-band top, the study from r²SCAN+rVV10's energies, in the same gap, has (+2/0) at 1.48 eV; (0/−2) at 3.01 eV.", "At a charge of +2, its 2 nearest Te (at first 1.92 to 2.09 Å away) move by 0.2 to 0.6 Å outwards. At a charge of 0, its 2 nearest Te (at first 1.92 to 2.09 Å away) move by up to 0.1 Å outwards and 0.3 Å inwards. At a charge of −2, its 2 nearest Te (at first 1.92 to 2.09 Å away) move by up to 0.5 Å outwards and 0.2 Å inwards.", "HSE06 often makes so wide a gap too narrow, by a few tenths of an eV or, in the widest, by over 2 eV, so levels may lie further from one edge or both than is given, and one just inside the true gap may be missed.", "The remaining notes are on the crystal's structure and ground state.", "The crystal lies 11 meV per atom above another structure of this formula, a measured one (COD 1530871) in space group P4_32_12, whose strongest bonds, judged by their lengths, form a three-dimensional network."]}, "run_times": {"this_property": ["Our DFT code, r²SCAN single point, 2 runs (6 atoms): 4 s (128 k-points) and 5 s (400 k-points) on 4 vCPUs (AMD EPYC).", "Our DFT code, r²SCAN single point with band energies, 3 runs (6 atoms, 128 k-points): from 5 s (bands at 58 k-points) to 10 s (bands at 180 k-points) on 4 vCPUs (AMD EPYC), summing to 20 s.", "Our DFT code, HSE06 single point with band energies (6 atoms, 75 k-points, bands at 4 k-points): 20 s on 16 vCPUs (AMD EPYC).", "Our DFT code, r²SCAN single point with band energies (6 atoms, 192 k-points, bands at 4 k-points): 8 s on 4 vCPUs (AMD EPYC).", "Our DFT code, r²SCAN DFPT Γ-point phonons, permittivity and Born charges with their ground state (6 atoms, 128 k-points, further k-points of its own for the field's response): 16 s on 16 vCPUs (AMD EPYC).", "pydefect, finite-size charge corrections, 17 runs: 2 to 3 s each on 4 vCPUs (AMD EPYC), summing to 46 s.", "Its runs, timed or not, include those on the perfect crystal, and the semilocal search for the defect's structures."]}}